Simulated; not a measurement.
{"formula": "Cs2Cr(SO4)2·6H2O", "space_group": "P2_1/c", "property": "a calculation that gave no result", "of": {"calculation": "Bader's analysis"}, "method": {"name": "Bader's analysis, for the crystal as relaxed in r²SCAN+U (U = 1 eV on Cr)", "program": "dft"}, "notes": ["The remaining notes are on the crystal's structure and ground state.", "In our tests on oxides, the gap in r²SCAN with a U missed measured ones by 0.5 eV on average, and was about as often too wide as too narrow.", "r²SCAN+U can choose the wrong magnetic order, or give one to a crystal that really has none."], "caution": "The crystal's structure or ground state is in some doubt; see the notes after the results.", "structure": {"cell": {"a": 6.326, "b": 12.876, "c": 9.513, "beta": 105.87}, "sites": [["Cs", "4e", 0.3529, 0.1455, 0.6179], ["Cr", "2a", 0, 0, 0], ["H", "4e", 0.0256, 0.6912, 0.6815], ["H", "4e", 0.0843, 0.6044, 0.7999], ["H", "4e", 0.0869, 0.1264, 0.2271], ["H", "4e", 0.31, 0.6422, 0.5321], ["H", "4e", 0.3196, 0.0966, 0.2006], ["H", "4e", 0.3338, 0.5685, 0.4058], ["S", "4e", 0.265, 0.6432, 0.1194], ["O", "4e", 0.0014, 0.1182, 0.8006], ["O", "4e", 0.0576, 0.6742, 0.1532], ["O", "4e", 0.1624, 0.1092, 0.1526], ["O", "4e", 0.2171, 0.5787, 0.9864], ["O", "4e", 0.2912, 0.5697, 0.498], ["O", "4e", 0.3896, 0.7372, 0.1007], ["O", "4e", 0.4023, 0.5814, 0.2442]], "relaxed_in": "r²SCAN+U (U = 1 eV on Cr)", "starting_structure": "a measured one from the Crystallography Open Database"}, "ground_state": {"method": "r²SCAN+U", "program": "dft", "energy_above_hull_meV_per_atom": 31, "magnetic_order": "ferromagnetic", "kind_of_order_is_decided_in_this_method": false}, "notes_on_the_results": {"notes": ["The DFT code has no result, since this run didn't finish.", "The remaining notes are on the crystal's structure and ground state.", "The magnetic order is undecided, since the lowest states are too close to rank with confidence."]}, "run_times": {"this_calculation": ["r²SCAN+U single point with Bader charges, stopped by an error, 3 runs (62 atoms, 48 k-points, spin-polarised): 6.5 to 8.5 min each on 16 vCPUs (Intel Xeon), summing to 22 min."]}}